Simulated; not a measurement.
{"formula": "Fe2(C2O4)(HPO4)2·4H2O", "space_group": "P2_1/c", "property": "refractive index and optical absorption", "method": {"name": "r²SCAN+U+rVV10 by independent particles, moved to HSE06's gap, without excitons, local fields, phonons or spin–orbit coupling", "program": "dft", "known_error": "We have no test on magnets, and in our tests on 54 other crystals with direct gaps over 1.2 eV, it missed the refractive index measured below the gap by 3% on average."}, "notes": ["In a magnet one shift for all transitions is crude, and those within an ion's own shell, which colour many such crystals, are missing.", "The onsets share the error of HSE06's gap. In our tests on 44 magnetic insulators of 3d metals, HSE06 missed the measured gap, mostly an edge of absorption, by 0.7 eV on average, and was usually too wide.", "The remaining notes are on the crystal's structure and ground state.", "In our tests on oxides, the gap in r²SCAN with a U missed measured ones by 0.5 eV on average, and was about as often too wide as too narrow.", "r²SCAN+U+rVV10 can choose the wrong magnetic order, or give one to a crystal that really has none."], "values": {"refractive_index_at_long_wavelengths": 1.67, "electronic_permittivity": 2.79, "refractive_index_at_589_nm": 1.7, "refractive_index_at_589_nm_by_polarisation": {"nearly perpendicular to the ab plane": 1.69, "along b": 1.71, "at 6° from a": 1.71}, "birefringence_at_long_wavelengths": 0.024, "birefringence_at_589_nm": 0.024, "abbe_number": 28, "onset_of_direct_absorption_at_1_per_μm_eV": 4.11, "onset_above_band_gap_eV": 0.0, "onset_of_direct_absorption_at_10_per_μm_eV": 4.37, "direct_absorption_at_589_nm_per_μm": 0, "efficiency_of_an_ideal_solar_cell_0.5_μm_thick_by_direct_absorption_percent": 0.0}, "structure": {"cell": {"a": 7.035, "b": 9.225, "c": 9.452, "beta": 102.58}, "sites": [["Fe", "4e", 0.1878, 0.1861, 0.4665], ["H", "4e", 0.1848, 0.6797, 0.4553], ["H", "4e", 0.2739, 0.6318, 0.6691], ["H", "4e", 0.2438, 0.5174, 0.464], ["H", "4e", 0.4133, 0.1772, 0.2012], ["H", "4e", 0.4897, 0.6598, 0.4355], ["C", "4e", 0.4668, 0.5362, 0.0632], ["P", "4e", 0.0394, 0.6014, 0.7841], ["O", "4e", -0.0012, 0.193, 0.5892], ["O", "4e", 0.0417, 0.0603, 0.3162], ["O", "4e", 0.1089, 0.1342, 0.8568], ["O", "4e", 0.2478, 0.6511, 0.7681], ["O", "4e", 0.2892, 0.6131, 0.5014], ["O", "4e", 0.319, 0.0138, 0.5978], ["O", "4e", 0.3862, 0.1784, 0.0948], ["O", "4e", 0.4325, 0.1424, 0.3792]], "relaxed_in": "r²SCAN+U+rVV10 (U = 2.5 eV on Fe)", "starting_structure": "a calculated one from the Materials Project"}, "ground_state": {"method": "r²SCAN+U+rVV10", "program": "dft", "energy_above_hull_meV_per_atom": 20, "magnetic_order": "antiferromagnetic"}, "notes_on_the_results": {"notes": ["Every transition is moved up by 1.14 eV, which makes the least direct gap 4.11 eV, as in HSE06. That is also its band gap.", "The transition across r²SCAN+U+rVV10's least direct gap is weak: its Kane energy 2|p|²/m is 0.03 eV, as a mean over polarisations. Several states lie at each end, and the Kane energy is summed over those at one end. No transition at that point up to 3.0 eV higher has a mean Kane energy of 1 eV.", "Some polarisation reaches 1 per μm at 4.11 eV, and at 4.20 eV all of them do, a spread of 0.09 eV. The first polarisation lies along b and the last at 20° from c, 90° apart.", "Up to 11 eV, the mean ε₂, smoothed by 0.1 eV, has peaks of 1.9 at 5.3 eV, 0.86 at 7.4 eV, 1.6 at 9.6 eV and 2.1 at 10.5 eV."]}, "run_times": {"this_property": ["HSE06 single point with band energies (128 atoms, 4 k-points, bands at 3 k-points, spin-polarised): 70 s on 32 vCPUs (AMD EPYC).", "r²SCAN+U+rVV10 single point with independent-particle optics (128 atoms, 36 k-points, 649 bands, k·p interpolation between the k-points, spin-polarised): 12 min on 16 vCPUs (Intel Xeon).", "r²SCAN+U+rVV10 single point with independent-particle optics (128 atoms, 36 k-points, 1 k-point for the optics, 215 empty bands, spin-polarised): 5.3 min on 16 vCPUs (Intel Xeon).", "Together these used 5.2 vCPU-hours."]}}